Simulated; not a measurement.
{"step": "Mo(NH3)I3* → Mo(NH2)I3* + H*", "face": "β-Mo₂N(001)", "about": "Part of a network of reactions for the thermal atomic layer deposition of Mo2N on itself. The slab was cut from the crystal at rev-vdW-DF2's lattice (a = 4.244, c = 7.987 Å), and is 10.3 Å thick, with its lowest 67% of atoms held and Mo and N outermost. In rev-vdW-DF2 it had the lowest surface energy of 12 endings with the film's own formula, of 8 low-index faces that aren't polar, each in its smallest cell. In rev-vdW-DF2's tests of this slab with Cl, CO and an adatom, a finer k-mesh than the energies' moved an energy of adsorption by up to 0.03 eV (1.3%), a wider cell (where the site was the same) by 0.01 eV (0.4%), and more held layers by 0.01 eV (0.6%), where the percentages are of those energies' mean size. In rev-vdW-DF2 3.5% of the bulk crystal's phonon modes are imaginary, down to 125i cm⁻¹, so it may distort, though this slab didn't. By that functional's static energies this ending would take up more N wherever the film is stable, so a lone fragment here binds to a face that would probably be partly covered. Vibrations are taken on a rigid slab, so by the reduced mass the stretch of a bond to one of its N, other than H's, can be a quarter or more too low. The film is taken to be this form of the crystal, though it may grow in another, or be amorphous.", "method": "Plane-wave PAW DFT in our DFT code. rev-vdW-DF2 made the structures and vibrations, from starts that learned potentials proposed, and r²SCAN+rVV10, optB88-vdW and RPBE are single points on those structures. optB88-vdW is close kin to rev-vdW-DF2, so their agreement shows little, and RPBE has no dispersion, so it binds large fragments too weakly. A star marks what is adsorbed. Each fragment is alone in its cell on a clean face, where a film that grows is crowded and rough. Energies are electronic, with no zero-point energy unless they say so. The slab is Mo72N36, with its lowest 72 atoms held, in a cell of 1.08 nm² by 27.5 Å, with a dipole correction. Its k-mesh is 2×2 shifted for structures and 3×3 shifted for energies, which are extrapolated from a Gaussian smearing of 0.2 eV. Each energy had a search for lower electronic states. rev-vdW-DF2's also tested for a magnet, and the other methods have spin only where it found one. Wavenumbers are with the slab held still, so by the reduced mass the stretch of a bond to one of its atoms is too low, by up to about half where that atom is much the lighter. Reactants and products are each at their lowest found, and apart, from runs that aren't among those timed here. Atoms count as bonded within 1.22 times the sum of their covalent radii plus 0.1 Å, and hollows of different stacking aren't told apart.", "search": "The learned potential PET-MAD began 18 scans and 40 guesses with the bonds half made, and refined the lowest, which it also tried at 24 other places. Another learned potential climbed from 32 copies of the lowest tops. DFT tried 2 of the lowest paths, and a lower one may exist. Moves between sites and conformers are taken to be faster than the step. One calculator jumped between all these structures, which is the likely cause of any warning on its trajectory's energy.", "known_errors": ["Against 15 barriers of small molecules on Ru, Rh, Ir and NiAl, derived from measurements (three are those of functionals that match molecular beams, one of them RPBE), the mean absolute error was 0.41 eV (46% of the mean size) in rev-vdW-DF2, 0.50 (55%) in r²SCAN+rVV10, 0.35 (39%) in optB88-vdW and 0.16 (18%) in RPBE. On average rev-vdW-DF2 put the 7 from the gas 0.56 eV (77%) too low, the 5 splittings on the surface 0.29 eV (31%) too low and the 3 recombinations 0.28 eV (22%) too high. In rev-vdW-DF2, 29 differences between them of over 0.2 eV (0.87 on average) were 58% off, and 86% had the right sign. So rev-vdW-DF2 missed our pass mark (0.2 eV and 25%, with differences under 50% off and 85% right in sign). RPBE met it. Trends between faces are barely tested. No measured case had a halogen, a precursor or a large ligand, or was on Mo or a silicide.", "In all 26 whole reactions that were checked against tabulated enthalpies (of metal halides, carbonyls and RuO₄), all four methods put the way from the gaseous precursor to the film too far uphill, by a mean 1.6 to 1.9 eV a molecule (47% to 57% of the mean size). Their spread doesn't show this error, and how it's shared among the steps is unknown.", "A random 162 steps were searched again on PET-MAD alone, about three times as hard and from another seed. In rev-vdW-DF2 its top was over 0.1 eV lower (about 14% of a typical barrier) in 24, and that much higher in 11. Only 10 of the lower ones were converged saddles that lead to the products, and those were at most 0.5 eV lower.", "As a test of the program alone, VASP made r²SCAN+rVV10 single points on the same structures for 1099 steps of smaller fragments without spin. Its barriers differed from our DFT code's by a mean 0.004 eV (0.6% of their mean size), and by at most 0.03."], "outcome": "On the lowest proposed path DFT couldn't converge this step's saddle, so the barrier is only an estimate, which may be too high or too low. The top is no stationary point: DFT relaxed it with its reacting coordinates held where PET-MAD's path was highest, and with springs on any other bond within the adsorbate that was about to part. Its distances from the slab were held too, as a first relaxation slid away from that point or was otherwise unsound. ", "reaction_energy_eV": {"rev-vdW-DF2": -1.42, "r²SCAN+rVV10": -1.21, "optB88-vdW": -1.27, "RPBE": -1.02, "range": "0.40 eV, 33% of their mean size (0.21 eV without RPBE)", "signs": "agree"}, "in_rev-vdW-DF2": {"apart": {"Mo(NH3)I3*": "Mo to 2 Mo; I to 2 Mo (×2); I to 1 Mo", "Mo(NH2)I3*": "Mo to 3 Mo and 1 N; I to 1 Mo; I to 2 Mo (×2); N to 1 Mo", "H*": "H to 4 Mo"}, "at_the_top": {"bonds_to_the_slab_Å": {"Mo1–Mo(s)": [2.77, 2.85, 2.92, 2.96], "I2–Mo(s)": [2.79], "I3–Mo(s)": [2.79], "I4–Mo(s)": [2.8], "N5–Mo(s)": [2.25], "H8–Mo(s)": [1.88]}, "own_bonds_Å": {"Mo1–I2": 2.83, "Mo1–I3": 2.82, "Mo1–I4": 2.81, "Mo1–N5": 2.19, "N5–H6": 1.03, "N5–H7": 1.03}, "bader_charge_e": -0.87, "bader_charges_e": {"Mo1": 0.67, "I2": -0.42, "I3": -0.42, "I4": -0.41, "N5": -1.09, "H6": 0.38, "H7": 0.38, "H8": 0.05}, "work_function_eV": {"clean": 4.15, "with_it": 4.03}, "d_band_centre_of_the_bonded_atoms_when_clean_eV": -0.3, "moment_of_the_cell_μB": 1.18, "largest_move_of_a_slab_atom_Å": 0.14, "wavenumbers_cm-1": "1184i 18 35 39 68 71 78 100 109 118 135 156 162 171 315 342 475 659 897 1086 1411 1504 3283 3368"}}, "doubts": ["Some of these results are doubtful; see the notes after them."], "notes_on_the_results": {"doubts": ["Mo(NH3)I3* has a moment in r²SCAN+rVV10 that differs from rev-vdW-DF2's by over 2 μB, so that energy may include the slab's own magnetism.", "Mo(NH2)I3* had the program's warning on its electronic state: density in vacuum.", "The top has a moment in r²SCAN+rVV10 that differs from rev-vdW-DF2's by over 2 μB, so that energy may include the slab's own magnetism."]}, "run_times": ["a search for a fragment's poses with the learned potential PET-MAD (116 atoms): 1,046 s on 16 vCPUs (Intel Xeon).", "a search for a step's saddles with the learned potential PET-MAD (116 atoms): 1,358 s on 16 vCPUs (Intel Xeon).", "rev-vdW-DF2 search for a saddle and its ends in our DFT code, with the learned potential PET-MAD choosing the steps, 3 runs (116 atoms): 730 to 4,519 s each on 16 vCPUs (AMD EPYC, Intel Xeon).", "rev-vdW-DF2 relaxation of a slab in our DFT code (108 atoms): 56 s on 16 vCPUs (AMD EPYC).", "rev-vdW-DF2 single point on a slab in our DFT code, with a search for lower electronic states, 2 runs (108 atoms): 31 to 1,487 s each on 16 vCPUs (AMD EPYC, Intel Xeon).", "r²SCAN+rVV10 single point on a slab in our DFT code, with a search for lower electronic states (108 atoms): 227 s on 16 vCPUs (AMD EPYC).", "optB88-vdW single point on a slab in our DFT code, with a search for lower electronic states (108 atoms): 95 s on 16 vCPUs (Intel Xeon).", "RPBE single point on a slab in our DFT code, with a search for lower electronic states (108 atoms): 122 s on 16 vCPUs (Intel Xeon).", "searches for saddles and their ends with a learned potential, and not DFT (116 atoms): 20 s on one shared H100.", "rev-vdW-DF2 relaxation of a held top in our DFT code, with the learned potential PET-MAD choosing the steps (116 atoms): 356 s on 16 vCPUs (AMD EPYC).", "rev-vdW-DF2 single point on a slab in our DFT code, with a search for lower electronic states (116 atoms): 257 s on 32 vCPUs (AMD EPYC).", "r²SCAN+rVV10 single point on a slab in our DFT code, with a search for lower electronic states (116 atoms): 543 s on 32 vCPUs (AMD EPYC).", "optB88-vdW single point on a slab in our DFT code, with a search for lower electronic states (116 atoms): 263 s on 32 vCPUs (AMD EPYC).", "RPBE single point on a slab in our DFT code, with a search for lower electronic states (116 atoms): 366 s on 32 vCPUs (AMD EPYC).", "rev-vdW-DF2 force constants of an adsorbate by finite differences in our DFT code, 2 runs (116 atoms): 1,255 to 1,395 s each on 16 vCPUs (AMD EPYC, Intel Xeon)."]}